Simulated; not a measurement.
{"material": "amorphous Sc₀.₇Mg₀.₃O₁.₃₅ on monolayer WS₂", "family": "amorphous insulators on monolayer channels", "design": {"channel": "WS2", "host": "Sc", "guest": "Mg", "share": 0.3, "nitrogen": 0}, "what": "one cell of amorphous Sc₀.₇Mg₀.₃O₁.₃₅", "formula": "Mg14Sc34O65", "method": "Quenched from the melt with the learned potential PET-MAD, which also gave the vibrations, and relaxed with its cell in r²SCAN (our DFT code). The gap with vibrations is from one snapshot, so its difference from the gap at rest is noisy. A gap is at Γ. It passes over one filled level for every 20 anions, and up to as many empty ones that are spread over fewer than ten atoms. Our DFT code is version 0.2.0, and VASP is version 6.6.1, in our patched build r10. PET-MAD gives forces in two ways, as the gradient of its energy and by a quicker direct prediction, which needn't agree with it. This cell was quenched with the gradient, and the glasses in the method's own check against measurements with the direct forces. The optical permittivity is from r²SCAN in VASP.", "check_against_measurements": {"summary": "This method failed its check, against 20 barriers for holes by photoemission on MoS₂ and WS₂ of one or more layers. A change of insulator was 1.31 eV off (root mean square), where 0.5 was allowed and predicting no change gives 1.28. The values were 1.0 eV off, and the worst, one each of TiO₂ and ZnO, 2.5 eV. Three changes of channel on silica were 0.95 eV off, against 0.57. Six conduction edges by internal photoemission were from 0.4 eV too low to 1.4 eV too high. These figures are from before hydrogen was tethered to the anions in the melt. The channel's gap, which the barrier for electrons subtracts, is unchecked, as are the density, the permittivity and the bonds.", "properties": {}}, "caveats": ["By our own rule, a cell is partly crystallised if its cations' strongest Bragg peak is over half a perfect crystal's. Glassy ones have 0.15 to 0.4 of it, and some lie between.", "The hybrid's gaps of these glasses can miss those of real films by about 2 eV either way. Silica's is 9.9 eV against a measured 8.9 (Afanas'ev and Stesmans, 2000)."], "quench_ps": 14.1, "partly_crystallised": false, "density_g_cm3": 3.481, "optical_permittivity_zz": 3.847, "gap_ev": {"r2scan": 4.319, "hse06": 5.386, "dielectric_dependent_pbe0": 6.224, "dielectric_dependent_pbe0_with_vibrations": 5.998}, "cations": {"Mg": {"anions_around": 4.786, "median_bond_angstrom": 2.035}, "Sc": {"anions_around": 5.853, "median_bond_angstrom": 2.103}}, "largest_force_left_ev_angstrom": 0.019, "structure_from_learned_potential": {"lattice_angstrom": [[11.191, 0.0, 0.0], [0.0, 11.191, 0.0], [0.0, 0.0, 11.191]], "sites_fractional": [["O", 0.7986, 0.1252, 0.7777], ["O", 0.9504, 0.897, 0.7281], ["O", 0.3419, 0.9176, 0.3124], ["O", 0.6196, 0.546, 0.9428], ["Sc", 0.1889, 0.0456, 0.0014], ["Sc", 0.7583, 0.9466, 0.4337], ["Mg", 0.5356, 0.0597, 0.6686], ["Sc", 0.6123, 0.5813, 0.7487], ["O", 0.4794, 0.2419, 0.2311], ["Sc", 0.9662, 0.0669, 0.8126], ["O", 0.949, 0.1439, 0.2236], ["Sc", 0.3813, 0.0749, 0.2189], ["Sc", 0.7907, 0.8154, 0.6919], ["O", 0.4739, 0.4836, 0.6745], ["O", 0.5487, 0.0161, 0.1831], ["Sc", 0.6948, 0.0656, 0.9023], ["Mg", 0.0044, 0.7797, 0.401], ["O", 0.2304, 0.3294, 0.6253], ["O", 0.0853, 0.2362, 0.4257], ["Mg", 0.3699, 0.7399, 0.3391], ["O", 0.7928, 0.5109, 0.4089], ["Mg", 0.0547, 0.0654, 0.4652], ["O", 0.5873, 0.2075, 0.9732], ["Sc", 0.5673, 0.3859, 0.004], ["O", 0.244, 0.3615, 0.3047], ["O", 0.1898, 0.0878, 0.2008], ["Sc", 0.0411, 0.3322, 0.5964], ["Sc", 0.418, 0.4082, 0.29], ["O", 0.1362, 0.3432, 0.0722], ["O", 0.0403, 0.2106, 0.7314], ["O", 0.6377, 0.7824, 0.0418], ["O", 0.8721, 0.2984, 0.5351], ["O", 0.19, 0.5875, 0.0764], ["Sc", 0.0321, 0.7352, 0.1479], ["O", 0.5193, 0.7445, 0.7493], ["O", 0.7851, 0.6548, 0.7979], ["O", 0.7677, 0.9217, 0.253], ["O", 0.4235, 0.9431, 0.6146], ["O", 0.9238, 0.382, 0.9381], ["Sc", 0.8954, 0.9854, 0.1487], ["Sc", 0.6375, 0.1739, 0.163], ["Sc", 0.5361, 0.8061, 0.5734], ["Sc", 0.1115, 0.5875, 0.719], ["Sc", 0.6043, 0.8561, 0.2152], ["O", 0.6781, 0.9323, 0.6054], ["O", 0.9625, 0.4798, 0.6685], ["O", 0.7284, 0.8811, 0.8565], ["O", 0.16, 0.5508, 0.506], ["Sc", 0.1076, 0.2517, 0.2286], ["O", 0.8487, 0.7956, 0.4808], ["Sc", 0.8492, 0.5211, 0.2378], ["Sc", 0.5696, 0.6222, 0.1084], ["Sc", 0.1687, 0.5559, 0.3314], ["O", 0.9284, 0.8488, 0.0142], ["O", 0.4536, 0.4776, 0.1246], ["O", 0.7188, 0.3466, 0.118], ["O", 0.6203, 0.1788, 0.5679], ["Sc", 0.2964, 0.7367, 0.0828], ["Mg", 0.8114, 0.4573, 0.5692], ["O", 0.1936, 0.0715, 0.5798], ["Sc", 0.7976, 0.7347, 0.9618], ["Sc", 0.4235, 0.1696, 0.9053], ["O", 0.7035, 0.1808, 0.3317], ["Mg", 0.2886, 0.4369, 0.0331], ["O", 0.3782, 0.123, 0.415], ["O", 0.9417, 0.3648, 0.2319], ["O", 0.3551, 0.5629, 0.356], ["Sc", 0.3457, 0.5547, 0.5454], ["O", 0.4519, 0.7376, 0.1806], ["O", 0.3604, 0.0585, 0.0368], ["O", 0.1613, 0.8547, 0.0489], ["Sc", 0.7234, 0.6744, 0.4184], ["Mg", 0.3368, 0.7384, 0.7554], ["O", 0.7038, 0.4224, 0.7062], ["O", 0.1639, 0.7685, 0.7277], ["Mg", 0.2367, 0.1667, 0.7135], ["O", 0.1345, 0.9841, 0.8317], ["O", 0.1579, 0.4468, 0.8554], ["O", 0.3731, 0.7696, 0.9284], ["O", 0.9931, 0.6273, 0.2993], ["Sc", 0.5358, 0.8446, 0.8958], ["Mg", 0.3226, 0.4152, 0.7709], ["Sc", 0.0694, 0.8201, 0.8776], ["Mg", 0.7892, 0.1603, 0.6077], ["Mg", 0.1723, 0.9124, 0.2674], ["Mg", 0.8481, 0.481, 0.8089], ["O", 0.0199, 0.6446, 0.8711], ["O", 0.6916, 0.6358, 0.2353], ["O", 0.1998, 0.73, 0.262], ["Sc", 0.8683, 0.2328, 0.3649], ["Mg", 0.1161, 0.9129, 0.6486], ["O", 0.8814, 0.07, 0.4787], ["O", 0.6014, 0.8211, 0.3968], ["Sc", 0.8768, 0.2669, 0.0777], ["O", 0.4056, 0.3633, 0.9213], ["O", 0.779, 0.1024, 0.0592], ["O", 0.1231, 0.8986, 0.4613], ["O", 0.3804, 0.7292, 0.5209], ["Mg", 0.5433, 0.2004, 0.408], ["Sc", 0.313, 0.9679, 0.485], ["O", 0.6657, 0.6641, 0.5861], ["O", 0.4506, 0.3504, 0.466], ["O", 0.0025, 0.8768, 0.2498], ["Sc", 0.544, 0.327, 0.638], ["O", 0.2856, 0.5781, 0.7155], ["O", 0.9053, 0.6108, 0.0792], ["Sc", 0.2722, 0.2588, 0.4655], ["Sc", 0.0902, 0.285, 0.9001], ["Sc", 0.0445, 0.5156, 0.9935], ["O", 0.5287, 0.0175, 0.8437], ["O", 0.0086, 0.1341, 0.9793], ["O", 0.429, 0.2093, 0.7198], ["O", 0.2394, 0.1876, 0.8852]]}, "structure_after_r2scan": {"lattice_angstrom": [[11.245, -0.334, -0.131], [-0.334, 11.115, 0.357], [-0.131, 0.357, 11.123]], "sites_fractional": [["O", 0.8045, 0.1282, 0.7763], ["O", 0.9521, 0.8986, 0.7245], ["O", 0.3423, 0.918, 0.3201], ["O", 0.6247, 0.5544, 0.9508], ["Sc", 0.1885, 0.0467, 0.001], ["Sc", 0.7539, 0.96, 0.4193], ["Mg", 0.5201, 0.0606, 0.6694], ["Sc", 0.6117, 0.5801, 0.7482], ["O", 0.4997, 0.2499, 0.2324], ["Sc", 0.9655, 0.0645, 0.8072], ["O", 0.9496, 0.1479, 0.2251], ["Sc", 0.3847, 0.0807, 0.2252], ["Sc", 0.7869, 0.8213, 0.6838], ["O", 0.4688, 0.4821, 0.6753], ["O", 0.5443, 0.0189, 0.1897], ["Sc", 0.6949, 0.0778, 0.9024], ["Mg", 0.9924, 0.7811, 0.3991], ["O", 0.2412, 0.3312, 0.6248], ["O", 0.0856, 0.236, 0.4245], ["Mg", 0.3693, 0.7396, 0.3363], ["O", 0.7799, 0.5135, 0.4139], ["Mg", 0.0562, 0.0626, 0.4634], ["O", 0.593, 0.2161, 0.9746], ["Sc", 0.5677, 0.3878, 0.0201], ["O", 0.2655, 0.3275, 0.2996], ["O", 0.1913, 0.0817, 0.2018], ["Sc", 0.0579, 0.3541, 0.578], ["Sc", 0.4223, 0.4103, 0.2931], ["O", 0.1219, 0.3327, 0.074], ["O", 0.0465, 0.2158, 0.7286], ["O", 0.6327, 0.7938, 0.036], ["O", 0.8814, 0.3026, 0.5319], ["O", 0.1906, 0.5687, 0.1044], ["Sc", 0.0206, 0.7436, 0.1433], ["O", 0.5219, 0.736, 0.7461], ["O", 0.7916, 0.6595, 0.7963], ["O", 0.7693, 0.9281, 0.241], ["O", 0.4145, 0.9222, 0.6315], ["O", 0.9249, 0.3813, 0.9371], ["Sc", 0.9029, 0.9941, 0.135], ["Sc", 0.6466, 0.1696, 0.1715], ["Sc", 0.5357, 0.8029, 0.5662], ["Sc", 0.1112, 0.5872, 0.7437], ["Sc", 0.6034, 0.8588, 0.2068], ["O", 0.6734, 0.9397, 0.5898], ["O", 0.9693, 0.4848, 0.6747], ["O", 0.7253, 0.8818, 0.8441], ["O", 0.1471, 0.5054, 0.4843], ["Sc", 0.1173, 0.2399, 0.2322], ["O", 0.843, 0.8028, 0.4764], ["Sc", 0.8357, 0.5186, 0.24], ["Sc", 0.5581, 0.6308, 0.1031], ["Sc", 0.1584, 0.5558, 0.3094], ["O", 0.925, 0.8511, 0.0064], ["O", 0.4478, 0.4795, 0.1218], ["O", 0.7301, 0.352, 0.1344], ["O", 0.6198, 0.1883, 0.5784], ["Sc", 0.291, 0.7323, 0.0789], ["Mg", 0.8176, 0.451, 0.5723], ["O", 0.2023, 0.0749, 0.5744], ["Sc", 0.7864, 0.7348, 0.9582], ["Sc", 0.4261, 0.1741, 0.9071], ["O", 0.7122, 0.1585, 0.3468], ["Mg", 0.2851, 0.4294, 0.0302], ["O", 0.3915, 0.1168, 0.4242], ["O", 0.9508, 0.3793, 0.2363], ["O", 0.3444, 0.557, 0.3504], ["Sc", 0.3313, 0.5383, 0.54], ["O", 0.4456, 0.7422, 0.177], ["O", 0.3593, 0.0616, 0.0424], ["O", 0.1597, 0.8491, 0.0379], ["Sc", 0.7177, 0.6775, 0.4166], ["Mg", 0.3388, 0.7432, 0.7354], ["O", 0.7038, 0.4277, 0.7077], ["O", 0.1631, 0.7702, 0.7295], ["Mg", 0.2228, 0.1601, 0.7233], ["O", 0.1419, 0.9937, 0.8218], ["O", 0.1703, 0.4526, 0.8741], ["O", 0.373, 0.7565, 0.9232], ["O", 0.9845, 0.6331, 0.3], ["Sc", 0.5356, 0.8432, 0.8829], ["Mg", 0.3234, 0.4169, 0.7748], ["Sc", 0.0685, 0.8217, 0.8739], ["Mg", 0.7868, 0.1557, 0.6034], ["Mg", 0.1735, 0.9097, 0.2735], ["Mg", 0.85, 0.4878, 0.8093], ["O", 0.031, 0.6417, 0.8902], ["O", 0.6816, 0.6369, 0.2316], ["O", 0.1971, 0.7338, 0.2568], ["Sc", 0.8833, 0.2333, 0.3705], ["Mg", 0.1157, 0.9162, 0.649], ["O", 0.8877, 0.0694, 0.485], ["O", 0.598, 0.8183, 0.3885], ["Sc", 0.8812, 0.2765, 0.0882], ["O", 0.4126, 0.3641, 0.9251], ["O", 0.7808, 0.1139, 0.0589], ["O", 0.1209, 0.8971, 0.4616], ["O", 0.3763, 0.7221, 0.5155], ["Mg", 0.554, 0.2049, 0.4128], ["Sc", 0.3124, 0.9583, 0.4899], ["O", 0.6615, 0.6718, 0.5864], ["O", 0.4573, 0.3498, 0.4688], ["O", 0.0031, 0.8817, 0.2425], ["Sc", 0.5417, 0.3299, 0.641], ["O", 0.2776, 0.5779, 0.702], ["O", 0.8981, 0.6078, 0.0797], ["Sc", 0.2817, 0.2439, 0.4759], ["Sc", 0.0839, 0.2866, 0.8962], ["Sc", 0.0398, 0.5074, 0.0172], ["O", 0.5299, 0.0222, 0.8481], ["O", 0.0104, 0.1167, 0.9781], ["O", 0.4232, 0.2021, 0.7199], ["O", 0.2384, 0.2014, 0.8921]]}, "run_times": ["r²SCAN and HSE06 on the channel in our DFT code, 2 runs (3 to 12 atoms): 22 to 28 s each on 16 vCPUs (AMD EPYC, Intel Xeon).", "melt and quench of the film with PET-MAD, 16 runs (139 atoms): 885 to 2,662 s each on 4 vCPUs (AMD EPYC, Intel Xeon).", "relaxation of the sheet on the film with PET-MAD and D3, 16 runs (175 atoms): 467 to 805 s each on 4 vCPUs (AMD EPYC).", "r²SCAN+rVV10 relaxation of the stack in our DFT code, 16 runs (175 atoms): 71 to 154 s each on 16 vCPUs (AMD EPYC, Intel Xeon).", "melt, quench and vibrations of the glass with PET-MAD, on its energy's gradient, 6 runs (113 atoms): 3,272 to 5,153 s each on 4 vCPUs (AMD EPYC, Intel Xeon).", "r²SCAN relaxation of the glass in our DFT code, 6 runs (113 atoms): 91 to 219 s each on 16 vCPUs (AMD EPYC).", "levels of the glass in our DFT code, once with HSE06 and twice with dielectric-dependent PBE0, 6 runs (113 atoms): 243 to 772 s each on 16 vCPUs (AMD EPYC, Intel Xeon)."]}